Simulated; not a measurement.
{"formula": "Ba2CeTcO6", "space_group": "Fm-3m", "property": "Bader charges", "method": {"name": "r²SCAN, with Bader's analysis of the density", "program": "our DFT code", "known_error": "In our tests on over 100 crystals, our DFT code's and VASP's mean charges of an element differed by 0.01 e in the median, and by about 0.3 e at most, in perchlorates, where our DFT code's match a calculation with all the electrons."}, "notes": ["A Bader charge is not an oxidation state: in a salt it's usually smaller, and in an alloy it also counts how the atoms share the space.", "Our own script averages the atoms' charges, and gives any maximum of the density on a bond between two like atoms of a non-metal or metalloid to those atoms.", "The remaining notes are on the crystal's structure and ground state.", "r²SCAN can choose the wrong magnetic order, or give one to a crystal that really has none."], "caution": "The crystal's structure or ground state is in some doubt; see the notes after the results.", "structure": {"cell": {"a": 8.473}, "sites": [["Ba", "8c", 0.25, 0.25, 0.25], ["Ce", "4a", 0, 0, 0], ["Tc", "4b", 0.5, 0.5, 0.5], ["O", "24e", 0.2628, 0, 0]], "relaxed_in": "r²SCAN", "starting_structure": "a calculated one from the Alexandria database"}, "values": {"mean_charges_e": {"Ba": 1.59, "Ce": 2.27, "Tc": 2.13, "O": -1.26}, "mean_basin_volumes_Å3": {"Ba": 23.1, "Ce": 14.9, "Tc": 10.3, "O": 13.4}}, "ground_state": {"method": "r²SCAN", "program": "our DFT code", "energy_above_hull_meV_per_atom": 0, "magnetic_order": "antiferromagnetic"}, "notes_on_the_results": {"notes": ["The remaining notes are on the crystal's structure and ground state.", "Without a U, the gap in r²SCAN of a compound with moments on an open d shell can be several times too narrow."]}, "run_times": {"this_property": ["Our DFT code, r²SCAN single point with Bader charges (20 atoms, 150 k-points, spin-polarised): 39 s on 16 vCPUs (AMD EPYC)."]}}